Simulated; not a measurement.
{"formula": "Ag25Bi3O18", "space_group": "P-3", "property": "band gap under pressure", "method": {"name": "r²SCAN, from cells of slightly less and more volume with the shape and atoms relaxed, at 0 K", "program": "dft", "known_error": "In our tests of r²SCAN on nine mostly stiff crystals without moments, the gap's dE/d ln V was on average 1.0 eV from the measured one and its dE/dP 7 meV per GPa, though a soft crystal's error per GPa can be many times that."}, "notes": ["The slopes leave out spin–orbit coupling, which can change them.", "The remaining notes are on the crystal's structure and ground state.", "r²SCAN puts Cu's and Ag's filled d levels too high, so such a compound's gap is typically 0.8 to 1.5 eV too narrow, and can close."], "caution": "Some of these results are doubtful; see the notes after them.", "structure": {"cell": {"a": 11.59, "c": 6.276}, "sites": [["Ag", "1a", 0, 0, 0], ["Ag", "3e", 0.5, 0, 0], ["Ag", "3f", 0.5, 0, 0.5], ["Ag", "6g", 0.0186, 0.2676, 0.1551], ["Ag", "6g", 0.0501, 0.7439, 0.3382], ["Ag", "6g", 0.234, 0.4831, 0.7465], ["Bi", "1b", 0, 0, 0.5], ["Bi", "2d", "1/3", "2/3", 0.2315], ["O", "6g", 0.0756, 0.1715, 0.7032], ["O", "6g", 0.1564, 0.4646, 0.0556], ["O", "6g", 0.1835, 0.6742, 0.4451]], "relaxed_in": "r²SCAN", "starting_structure": "a measured one from the Crystallography Open Database"}, "values": {"gap_slope_with_pressure_meV_per_GPa": -4.7, "gap_slope_with_log_volume_eV": 0.4, "least_direct_gap_slope_with_log_volume_eV": 0.0, "hydrostatic_bulk_modulus_GPa": 84.0}, "ground_state": {"method": "r²SCAN", "program": "dft", "energy_above_hull_meV_per_atom": 0, "band_gap_eV": 0.39, "band_gap_with_spin_orbit_eV": 0.38, "magnetic_order": "none"}, "notes_on_the_results": {"notes": ["With 1% less and more volume (steps of 0.01 in ln V), and the shape and atoms relaxed, the pressure changes by +0.85 and −0.82 GPa, which is a bulk modulus of 84.0 GPa. Each 1% of volume changes a by 0.19% and c by 0.63%.", "The r²SCAN gap changes by −4 meV when squeezed and by +4 meV when stretched, so dE/d ln V is 0.40 eV and dE/dP is −4.7 meV per GPa.", "The least direct gap changes by 0 meV when squeezed and by 0 meV when stretched, so its dE/d ln V is 0.00 eV and its dE/dP is 0.0 meV per GPa.", "A slope of under 1 eV in the volume is within the method's error, so even its sign is unsure.", "The remaining notes are on the crystal's structure and ground state.", "The ground state's band edges weren't searched for again with spin–orbit coupling, so its gap with that may be too wide."]}, "run_times": {"this_property": ["r²SCAN relaxation in a fixed cell, 5 runs (46 atoms, 72 k-points): from 36 s (1 step) to 83 s (5 steps) on 16 vCPUs (AMD EPYC), summing to 4.8 min.", "r²SCAN single point with band energies, 3 runs (46 atoms, 36 k-points, bands at 28 k-points): 42 to 45 s each on 16 vCPUs (AMD EPYC), summing to 2.2 min.", "Together these used 1.8 vCPU-hours."]}}